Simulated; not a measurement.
{"material": "amorphous Sb₃₃Ge₃₂Te₃₅", "nominal_atomic_percent": {"Ge": 32.0, "Sb": 33.0, "Te": 35.0}, "how_its_cells_were_made": "A learned potential (a NEP) cooled 6 melts of about 100 atoms (starting temperature 1200 K) at 0.7 K/ps, under 0.3 GPa, and another, PET-MAD, annealed them. VASP, in r²SCAN+rVV10 without spin, then relaxed each glass's atoms and volume at 0 K. The melts were cooled under a load, which was chosen to bring six trial glasses near their measured densities. So fast a quench leaves more disorder than a real glass has, and the composition may really crystallise or unmix.", "cell": "Number 2 of 6. One cell's values scatter about the glass's.", "atoms_in_the_cell": {"Ge": 33, "Sb": 34, "Te": 36}, "structure": {"method": "A learned potential's quench, last relaxed in r²SCAN+rVV10 by our DFT code.", "cubic_cell_side_angstrom": 14.782, "positions_angstrom": {"Ge": [[9.36, 1.21, 10.09], [13.08, 6.83, 9.36], [6.75, 12.27, 12.67], [14.51, 2.19, 4.36], [14.42, 9.11, 5.7], [11.31, 1.31, 6.9], [14.77, 2.3, 11.63], [3.79, 0.87, 12.72], [13.42, 12.19, 3.06], [0.41, 12.64, 10.98], [11.9, 14.06, 3.67], [10.46, 0.74, 12.32], [7.47, 10.36, 5.24], [3.86, 1.9, 2.18], [0.65, 8.06, 8.87], [12.06, 9.31, 13.16], [0.02, 11.67, 13.31], [4.46, 8.7, 8.33], [10.04, 9.65, 2.4], [6.67, 5.85, 6.44], [0.18, 5.74, 0.47], [6.86, 3.77, 3.05], [3.42, 12.01, 1.21], [13.1, 0.46, 5.47], [9.9, 12.91, 4.56], [12.9, 7.77, 4.31], [9.41, 7.65, 11.44], [10.49, 8.31, 4.4], [7.52, 3.5, 7.22], [4.32, 1.91, 5.46], [10.77, 4.8, 5.64], [10.49, 12.82, 0.23], [4.42, 13.28, 12.16]], "Sb": [[3.83, 6.38, 1.9], [1.58, 0.53, 3.32], [11.25, 6.8, 14.42], [8.91, 11.84, 11.06], [13.21, 5.11, 4.55], [3.74, 10.11, 6.17], [10.14, 14.11, 8.32], [11.8, 0.3, 1.15], [13.96, 8.24, 1.84], [0.71, 11.22, 4.49], [1.68, 5.64, 10.43], [1.44, 2.9, 6.37], [1.96, 11.8, 8.82], [8.86, 7.78, 0.86], [11.14, 12.92, 12.43], [9.38, 2.51, 5.49], [3.13, 4.65, 12.87], [8.25, 1.23, 13.9], [10.32, 5.26, 12.18], [5.94, 9.75, 13.17], [8.79, 9.53, 13.3], [14.54, 13.77, 7.26], [9.51, 9.3, 6.66], [5.94, 12.1, 6.58], [7.64, 6.99, 9.58], [8.72, 3.8, 9.61], [7.74, 4.55, 13.42], [0.27, 1.48, 8.63], [4.83, 13.08, 4.08], [12.22, 10.64, 1.19], [14.49, 5.1, 7.14], [2.81, 14.14, 5.64], [8.24, 11.54, 2.98], [6.3, 3.29, 11.15]], "Te": [[9.55, 1.92, 1.53], [6.18, 1.03, 3.5], [12.39, 2.13, 13.27], [5.58, 8.61, 4.65], [13.9, 10.11, 8.08], [14.66, 9.05, 12.83], [12.54, 2.93, 8.55], [4.51, 6.09, 8.22], [5.21, 4.11, 0.78], [8.22, 14.27, 6.18], [4.33, 14.74, 0.39], [4.3, 13.16, 9.54], [1.56, 7.36, 6.38], [2.61, 2.99, 10.2], [7.74, 13.38, 0.13], [12.47, 4.91, 1.37], [12.99, 13.39, 9.67], [13.83, 5.33, 11.44], [7.0, 0.43, 10.88], [2.68, 9.29, 10.25], [5.67, 1.68, 7.72], [1.63, 9.57, 2.39], [5.53, 10.13, 1.14], [6.04, 6.34, 11.87], [9.2, 6.07, 3.92], [0.32, 13.53, 1.46], [11.31, 11.4, 6.17], [1.42, 5.12, 2.78], [4.96, 4.64, 4.69], [1.21, 14.78, 12.43], [6.68, 9.67, 9.32], [2.81, 11.39, 13.36], [2.83, 7.24, 14.21], [11.47, 8.95, 10.44], [10.75, 6.21, 7.9], [1.03, 3.17, 14.14]]}}, "density": {"method": "The volume that VASP's r²SCAN+rVV10 gave after the learned potential's quench.", "known_error": "It was about 4% under the measured density in 32 chalcogenide glasses and films.", "g_per_cm3": 5.72}, "thermal_conductivity": {"method": "Calculated by the harmonic theory of Allen and Feldman, in r²SCAN+rVV10 without spin, by our plane-wave PAW DFT code. That relaxed the cell's atoms again at its volume, to 0.003 eV/Å, and found its force constants by perturbation theory, at 300 eV and Γ. They were interpolated to 4×4×4 wavevectors. The long-ranged forces of the Born charges are left out in this cell, where the filled and empty levels at that k-point, which may be a defect's, lie within 0.5 eV, and the levels there are smeared by 0.05 eV. A mode's diffusivity sums its couplings to the others by the heat flux, and we gave that sum's delta function a Gaussian's standard deviation of 0.31 meV, which is four spacings of the lower half of the modes. The modes have Bose–Einstein statistics, and the structure is frozen at every temperature. Anharmonicity, the long free paths of sound waves, any electrons' heat and a film's interfaces are left out.", "known_error": "It usually reads low, and it failed its check on changes. For about 35 chalcogenide glasses and films at room temperature, it gave a median of about 0.75 of the measured value, and 0.6 to 1.15 for eight in ten. Most bulk selenides read about 0.7, as did Ge₂Sb₂Te₅, the best-measured film, while one laboratory's films and two Te-rich glasses mostly read high. It followed the changes among bulk Ge–Ga–Se glasses, but among like tellurides it did worse than assuming none. Other temperatures are unchecked, and many such glasses soften or crystallise below 600 K.", "at_300_k_w_per_m_k": 0.163, "along_x_y_and_z_at_300_k_w_per_m_k": [0.165, 0.167, 0.156], "by_temperature_w_per_m_k": {"100 K": 0.152, "150 K": 0.159, "200 K": 0.161, "250 K": 0.162, "300 K": 0.163, "400 K": 0.163, "500 K": 0.164, "600 K": 0.164}}, "run_times": ["r²SCAN+rVV10 relaxation, perturbation theory and Allen–Feldman sums in our DFT code (103 atoms): 2,830 s on 16 vCPUs (AMD EPYC)."]}